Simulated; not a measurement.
{"formula": "BaS", "space_group": "Fm-3m", "property": "band gap under pressure", "method": {"name": "r²SCAN+rVV10, from cells of slightly less and more volume with the shape and atoms relaxed, at 0 K", "program": "dft", "known_error": "In our tests of r²SCAN on nine mostly stiff crystals without moments, the gap's dE/d ln V was on average 1.0 eV from the measured one and its dE/dP 7 meV per GPa, though a soft crystal's error per GPa can be many times that."}, "notes": ["The remaining notes are on the crystal's structure and ground state.", "The gap in r²SCAN+rVV10 is typically 20 to 30% too narrow, by our tests."], "structure": {"cell": {"a": 6.392}, "sites": [["Ba", "4a", 0, 0, 0], ["S", "4b", 0.5, 0.5, 0.5]], "relaxed_in": "r²SCAN+rVV10", "starting_structure": "a measured one from the Crystallography Open Database"}, "values": {"gap_slope_with_pressure_meV_per_GPa": -31.5, "gap_slope_with_log_volume_eV": 1.47, "least_direct_gap_slope_with_log_volume_eV": 2.12, "hydrostatic_bulk_modulus_GPa": 46.6}, "measured": ["Measured: bulk modulus 55.1 GPa (powder, isothermal, pressure derivative assumed 5.5, static compression).", "Measured: bulk modulus 55.6 GPa."], "ground_state": {"method": "r²SCAN+rVV10", "program": "dft", "energy_above_hull_meV_per_atom": 0, "band_gap_eV": 2.5, "magnetic_order": "none"}, "notes_on_the_results": {"notes": ["With 2% less and more volume (steps of 0.02 in ln V), and the shape and atoms relaxed, the pressure changes by +0.97 and −0.89 GPa, which is a bulk modulus of 46.6 GPa.", "The r²SCAN+rVV10 gap changes by −31 meV when squeezed and by +28 meV when stretched, so dE/d ln V is 1.47 eV and dE/dP is −31.5 meV per GPa.", "The least direct gap changes by −44 meV when squeezed and by +41 meV when stretched, so its dE/d ln V is 2.12 eV and its dE/dP is −45.4 meV per GPa."]}, "run_times": {"this_property": ["r²SCAN+rVV10 relaxation in a fixed cell, 3 runs (2 atoms, 8×8×8 k-mesh, 1 step): 4 to 5 s each on 4 vCPUs, summing to 14 s.", "r²SCAN+rVV10 single point with band energies, 3 runs (2 atoms, 5×5×5 k-mesh, bands at 32 k-points): 2 s each on 4 vCPUs (AMD EPYC), summing to 6 s.", "Together these used 80 vCPU-seconds."]}}